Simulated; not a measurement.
{"formula": "MgPtSn", "space_group": "Pnma", "property": "orbital make-up of the electronic states", "method": {"name": "r²SCAN, with Löwdin's projections of the states", "program": "our DFT code", "known_error": "In our tests on 61 crystals, our DFT code and VASP agreed within 0.05 eV on a centre and 1 point on a share nine times in ten, but another choice of orbitals often changes a share by 10 to 60% of itself, and typically moves a centre by 0.1 eV, or by 0.3 for an early metal's d and 0.7 for a metal's p."}, "notes": ["Our DFT code projects the states on free atoms' orbitals, made orthogonal by Löwdin's method, and our own script averages over energy, so counts and shares are approximate.", "A shell's centre is the mean energy of the middle 80% of its filled states, over all its element's atoms, and its marks are the means around their 10% and 90% points. Its count includes its share of the bonds, so a formally empty shell has one too.", "Energies are from the Fermi level, and states are counted down to −12 eV, or −17 for Sn 5s and Sn 5p. A shell may have gaps between its marks, so its centre is a mean and needn't be a level. Weight in a distant band can pull a mark far out, and the centre too.", "Densities of states are of both spins, and are converged to about 5%, except beside narrow peaks and in dips. Those at the Fermi level are averaged over about 0.1 eV, so beside a steep edge they take in its tail.", "The rest of the states lies in shells that aren't named, such as most elements' outer s, or in no orbital, as between the atoms. Most metals' empty p shells aren't projected on, so their neighbours' counts and shares take in part of that weight.", "These states are calculated without spin–orbit coupling, which would split Pt 5d and Sn 5p."], "caution": "The crystal's structure or ground state is in some doubt; see the notes after the results.", "structure": {"cell": {"a": 6.742, "b": 4.039, "c": 8.621}, "sites": [["Mg", "4c", -0.0197, 0.25, 0.1778], ["Pt", "4c", 0.2206, 0.25, 0.6486], ["Sn", "4c", 0.3283, 0.25, 0.9451]], "relaxed_in": "r²SCAN", "starting_structure": "a guess, made by putting other elements into a known structure and scaling its cell"}, "values": {"filled_shells": {"Pt 5d": {"electrons_per_atom": 9.2, "centre_eV": -3.73, "lower_mark_eV": -5.2, "upper_mark_eV": -2.2}, "Sn 5s": {"electrons_per_atom": 1.5, "centre_eV": -8.04, "lower_mark_eV": -10.4, "upper_mark_eV": -2.4}, "Sn 5p": {"electrons_per_atom": 3.1, "centre_eV": -3.73, "lower_mark_eV": -6.9, "upper_mark_eV": -0.7}}, "states_at_the_fermi_level_per_eV_per_atom": 0.25, "mean_states_per_eV_per_atom_in_ranges_from_the_fermi_level": {"−1.5 to 0 eV": 0.36, "−0.3 to 0 eV": 0.3, "0 to 0.3 eV": 0.23, "0 to 1.5 eV": 0.26}, "shares_at_the_fermi_level_percent": {"Sn 5p": 49, "Pt 5d": 21, "Sn 5s": 5, "the rest": 26}, "states_at_the_fermi_level_per_eV_per_atom_of_its_element": {"Pt 5d": 0.16, "Sn 5s": 0.036, "Sn 5p": 0.37}}, "ground_state": {"method": "r²SCAN", "program": "our DFT code", "energy_above_hull_meV_per_atom": 92, "magnetic_order": "none"}, "notes_on_the_results": {"notes": ["Within 1.5 eV of the Fermi level the density of states, per eV and atom and averaged over about 0.1 eV, is highest (0.40) at −1.25 eV. Within 1.5 eV of the Fermi level it is lowest (0.22) at +0.25 eV.", "The remaining notes are on the crystal's structure and ground state.", "The crystal's relaxation moved far from the starting structure.", "The crystal lies 92 meV per atom above another structure of this formula, one from OQMD in space group F-43m."]}, "run_times": {"this_property": ["Our DFT code, r²SCAN single point with density of states (12 atoms, 216 k-points, 1,280-point k-mesh for the density of states): 48 s on 16 vCPUs (Intel Xeon)."]}}